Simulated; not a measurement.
{"formula": "Co2RhIr9", "space_group": "P4/mmm", "property": "band gap", "method": {"name": "HSE06, without phonons or spin–orbit coupling", "program": "dft", "known_error": "In our tests HSE06 closed several narrow gaps, of up to 0.3 eV, and an optical one of 0.75 eV. A zero can also be false where the real crystal has a lower symmetry."}, "notes": ["The remaining notes are on the crystal's structure and ground state.", "r²SCAN puts the magnetic metals Cr, Fe and Co too low in energy beside many of their compounds, so one that has been made can seem unstable, most of all where that element is among its competing phases.", "r²SCAN can give a metal moments that are too large, or that the real one lacks, and can choose the wrong order."], "values": {"band_gap_eV": 0.0}, "structure": {"cell": {"a": 3.802, "c": 11.389}, "sites": [["Co", "2g", 0, 0, 0.3351], ["Rh", "1a", 0, 0, 0], ["Ir", "1c", 0.5, 0.5, 0], ["Ir", "2e", 0, 0.5, 0.5], ["Ir", "2h", 0.5, 0.5, 0.3344], ["Ir", "4i", 0, 0.5, 0.169]], "relaxed_in": "r²SCAN", "starting_structure": "a calculated one from the Alexandria database"}, "ground_state": {"method": "r²SCAN", "program": "dft", "energy_above_hull_meV_per_atom": 35, "band_gap_eV": 0.0, "band_gap_with_spin_orbit_eV": 0.0, "magnetic_order": "antiferromagnetic"}, "run_times": {"this_property": ["HSE06 single point with band energies (24 atoms, 56 k-points, bands at 14 k-points, spin-polarised): 2.3 min on 32 vCPUs (AMD EPYC).", "HSE06 single point (24 atoms, 56 k-points, spin-polarised): 2.8 min on 16 vCPUs (AMD EPYC).", "Together these used 2.0 vCPU-hours."]}}